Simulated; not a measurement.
{"formula": "BiVO4", "space_group": "I4_1/a", "property": "the electronic and static permittivities, Born charges and optical vibrations at Γ", "method": {"name": "the dielectric response, starting from the crystal as relaxed in PBEsol", "program": "our DFT code", "run_in": "PBEsol", "as_run": ["Our DFT code calculated the response to a field and the vibrations at Γ by perturbation theory in PBEsol, for the relaxed crystal."], "by_quantity": ["birefringence: PBEsol, of the electrons alone, at long wavelengths; in size", "refractive index: PBEsol, of the electrons alone, at long wavelengths"], "in_general": "Perturbation theory gives the electronic permittivity and, except in most magnets, the Born charges. Where it can't take the ground state's functional, another stands in. Harmonic vibrations give the ions' part. Against measurements, r²SCAN's electronic permittivity was typically 5% off (HSE06's 2%), at worst 31% high or 66% low, and the top frequency 3%. Across 120 crystals, r²SCAN's static permittivity was typically 4% off below 20, and 21% above. Our DFT code gives the electrons' response and force constants. A repeat uses VASP. Our own scripts take slopes where runs give only forces or Berry phases, impose symmetry and sum rules, find the modes, and apply Gonze and Lee's formulas."}, "notes": ["Our DFT code calculated the response to a field and the vibrations at Γ by perturbation theory in PBEsol, for the relaxed crystal."], "structure": {"origin_choice": 2, "cell": {"a": 5.107, "c": 11.575}, "sites": [["Bi", "4a", 0, 0.25, 0.125], ["V", "4b", 0, 0.25, 0.625], ["O", "16f", 0.1397, -0.0005, 0.2958]], "relaxed_in": "PBEsol", "starting_structure": "a calculated one from the Materials Project"}, "values": {"electronic_permittivity": 7.2, "static_permittivity": 52.9, "refractive_index": 2.684, "birefringence": 0.224, "lowest_optical_vibration_at_Γ_in_cm⁻¹": 69, "highest_vibration_at_Γ_without_the_longitudinal_shift_in_cm⁻¹": 808, "highest_vibration_at_Γ_with_the_longitudinal_shift_in_cm⁻¹": 868}, "notes_on_the_results": {"notes": ["Electronic permittivity ε∞, with the ions held: 7.60 in the plane of a and b and 6.41 along c, with a mean of 7.20. Well below the gap and above the vibrations, the mean gives a refractive index of 2.684, and the birefringence is 0.224, with the lower index for a field along c.", "Born charges in e, as means over directions: Bi +5.82, V +5.04 (principal values +3.95, +5.58 and +5.58), O −2.71 (principal values −5.04, −2.19 and −0.91).", "Static permittivity, with the ions free and the cell held: 50.9 in the plane of a and b and 56.9 along c, with a mean of 52.9. Of the 45.7 that the ions add to the mean, 24.1 comes from the vibration at 118 cm⁻¹ (kinetic energy 51% O, 29% Bi and 20% V) and 15.5 from that at 82 cm⁻¹ (35% Bi, 34% O and 31% V). The polar vibrations' mean frequency, weighted by what each adds and taken over inverse squares, is 105 cm⁻¹.", "Optical vibrations at Γ, without the longitudinal shift, run from 69 to 808 cm⁻¹, and number 33. The lowest one's kinetic energy is 94% Bi, and the highest one's 100% O. With the field that a long polar wave brings, the highest frequency in any direction is 868 cm⁻¹, and that vibration's kinetic energy is 68% O and 32% V."]}, "run_times": {"this_calculation": ["Our DFT code, PBEsol DFPT Γ-point phonons, permittivity and Born charges with their ground state (12 atoms, 128 k-points, 128-point k-mesh for the density and further k-points of its own for the field's response): 14 s on 16 vCPUs (AMD EPYC).", "Our DFT code, PBEsol DFPT Γ-point phonons with their ground state (12 atoms, 432 k-points): 56 s on 16 vCPUs (Intel Xeon).", "Together these used 19 vCPU-minutes."]}}